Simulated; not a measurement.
{"material": "amorphous SiO₂/largely crystalline HfO₂ with an oxide layer of 75% Sc and 25% Mo", "family": "dipole layers between amorphous silica and largely crystalline hafnia", "design": {"dopant": "Sc", "codopant": "Mo", "share": 25}, "added_cations_1e14_per_cm2": {"Mo": 1.81, "Sc": 5.44}, "method": "Learned potentials made this structure. NEP89 quenched the two films, and PET-MAD relaxed them, and then, with every mass set to 25 u, melted the middle of the stack at 5000 K, held it at 3200 K for 4.5 ps, cooled it to 1400 K in 9 ps and then to 100 K, and relaxed it. r²SCAN at 500 eV (PAW, Γ point, dipole correction) then relaxed it for up to 12 steps, towards 0.12 eV/Å. Atoms tagged 0 stayed where the potentials put them, and those tagged 2 moved as one body. The undoped stacks' and crystalline oxides' values were calculated beforehand in the DFT code, with the same PAW files. A threshold shift is the vacuum step of a blank, which is the same stack with a layer of HfO₂, less this stack's.", "check_against_measurements": "This method missed its check: for six elements, differences between mean shifts were 0.32 V off, where 0.25 was allowed and predicting no change gives 0.44. That supports a large change's direction, and not its size. The other quantities are unchecked. No measured shift was compared for Mo. Measured with Sc alone, in other stacks: −0.05 V for a whole film of its oxide, with fixed charge taken out (Adachi et al., ECS Transactions 11(4), 157, 2007).", "limits": "There is no silicon channel, gate metal or fixed charge, and the layer was put at the interface by hand. The potentials have no explicit long-range electrostatics. PET-MAD's energies favour large dipoles more than r²SCAN's do, so it probably exaggerates differences between layers. The slab's free faces can set its gap. The melt's height is fixed by an assumed volume for each oxide, which the added thickness mostly repeats.", "note": "This is one small glass. Its step scatters from glass to glass by 0.6 to 1.2 V, depending on the layer, so only the mean of many is a prediction. A state's shares are as the DFT code divides it among the atoms, and another division would give other shares.", "zero_of_the_shifts": "The blank only adds HfO₂ to HfO₂, which should shift nothing, yet its vacuum step lies 0.26 ± 0.05 V from that of the stack with no layer, for an unknown cause. So the zero of these shifts is unsure by about that much, and those from the blank were mostly more negative than the measured ones. This layer's mean shift is negative from the blank and positive from the stack with no layer, so the calculation doesn't show which way it moves a threshold.", "threshold_shift_of_all_cells_V": {"mean": -0.052, "standard_error": 0.078, "cells": 125, "mean_from_the_stack_with_no_layer": 0.204}, "r2SCAN": {"vacuum_step_hafnia_less_silica_eV": 0.162, "slab_gap_eV": 2.097, "highest_filled_state_shares": {"O": 0.95, "Si": 0.01, "Hf": 0.04, "Mo": 0.0, "Sc": 0.0}, "lowest_empty_state_shares": {"O": 0.39, "Si": 0.01, "Hf": 0.01, "Mo": 0.56, "Sc": 0.02}, "threshold_shift_V": -1.078, "largest_force_left_eV_per_angstrom": 0.083, "dopants": {"Mo": {"effective_coordination_number": 3.95, "oxygen_bond_angstrom": 1.765, "share_of_its_oxygens_on_Si": 0.12, "share_of_its_oxygens_on_Hf": 0.5}, "Sc": {"effective_coordination_number": 4.84, "oxygen_bond_angstrom": 2.082, "share_of_its_oxygens_on_Si": 0.43, "share_of_its_oxygens_on_Hf": 0.48}}, "Si_O_Si_bridges": 41, "oxygens_on_one_Si": 13, "O_O_bonds": 0}, "structure_from_the_learned_potentials": {"cell_angstrom": [10.5, 10.5, 30.0], "elements": "O O O O O O O O O O Si O O Si O Si O Si Si Si O O Si O Si Si O O O O O O O O O Si Si Si Si O O O O Si Si Si Si O O O O O O Si O Si Si Si O Si Si O O O Si O O O O O O O O O Hf O O Hf O O O O Hf Hf O Hf Hf O O O O O O O Hf Hf Hf O O O Hf O O O O Hf O O O O O Hf Hf O O O O Hf O O O Hf Hf O O Hf Hf O O O Hf O Hf O O Hf Hf O Hf O Hf O O O O O O O Mo Sc O Sc Sc O Sc O O Sc Sc O O O O O O O Mo", "tags": "11111101011001100110110011000111111010000000110010101101010001010100000021221212222211112112111112211221111222121222221121212211222221111121221111111111111111111111111", "positions_angstrom": [[2.015, 4.592, 12.2], [2.67, 8.095, 12.494], [10.314, 10.231, 11.389], [1.692, 0.522, 10.018], [9.866, 7.74, 13.533], [4.632, 6.965, 13.927], [4.453, 9.65, 7.141], [8.351, 1.195, 11.894], [8.537, 1.467, 6.693], [8.76, 6.885, 11.198], [3.533, 4.321, 11.578], [7.376, 3.233, 5.38], [0.946, 4.693, 7.382], [7.226, 0.028, 12.183], [6.085, 0.137, 11.024], [6.876, 3.673, 9.303], [5.668, 2.308, 6.905], [5.329, 10.323, 14.321], [1.882, 2.043, 10.543], [7.638, 4.477, 6.421], [7.558, 4.67, 10.374], [6.964, 2.124, 9.728], [7.037, 1.801, 6.165], [3.736, 7.984, 9.2], [9.89, 0.972, 12.362], [0.18, 10.341, 9.81], [4.227, 7.091, 6.794], [0.634, 2.072, 6.973], [2.06, 8.692, 7.275], [9.55, 7.286, 16.948], [4.767, 4.403, 12.573], [3.707, 5.434, 10.352], [5.333, 9.808, 15.817], [0.588, 2.26, 11.786], [10.434, 4.062, 13.771], [10.15, 5.696, 7.405], [8.494, 7.57, 12.658], [1.544, 3.213, 7.711], [5.978, 0.838, 9.552], [6.539, 0.26, 5.788], [0.088, 8.867, 9.107], [5.784, 6.479, 8.77], [7.687, 3.846, 7.919], [4.573, 2.698, 8.031], [4.27, 7.92, 12.693], [4.584, 6.768, 9.915], [0.469, 8.68, 7.525], [9.09, 5.178, 6.28], [5.062, 7.427, 11.328], [5.279, 3.87, 8.945], [7.823, 9.03, 12.312], [10.352, 9.984, 6.749], [3.228, 2.695, 11.148], [9.063, 8.664, 17.691], [9.738, 0.863, 8.88], [0.521, 4.008, 12.314], [5.798, 6.813, 7.163], [8.966, 5.506, 10.398], [4.536, 1.378, 8.987], [9.944, 0.983, 7.279], [3.575, 8.362, 7.611], [7.604, 6.578, 13.604], [6.461, 5.6, 6.334], [3.051, 1.381, 16.938], [6.073, 9.755, 7.004], [10.152, 9.651, 18.332], [9.519, 5.755, 8.899], [6.605, 8.215, 6.852], [3.15, 3.108, 7.37], [6.627, 10.364, 8.42], [1.504, 2.949, 9.299], [10.481, 7.232, 7.008], [4.656, 1.337, 22.803], [3.151, 8.016, 20.366], [1.154, 8.058, 24.192], [1.151, 9.312, 22.609], [8.46, 2.796, 15.132], [6.402, 5.473, 23.092], [2.105, 9.904, 18.661], [1.156, 6.586, 22.805], [6.402, 4.098, 24.562], [8.15, 9.314, 22.61], [9.903, 5.475, 23.092], [4.655, 2.806, 24.194], [7.81, 0.184, 18.99], [2.615, 6.35, 19.394], [9.656, 1.238, 18.881], [9.848, 5.107, 20.78], [8.153, 6.589, 22.802], [7.885, 5.327, 18.844], [2.0, 9.785, 15.039], [1.157, 4.06, 22.612], [6.469, 5.318, 21.013], [6.357, 0.004, 21.065], [10.401, 3.113, 15.603], [1.23, 9.188, 20.212], [2.93, 1.124, 19.09], [2.905, 1.658, 24.62], [2.903, 4.099, 24.571], [9.911, 10.226, 20.826], [8.075, 3.809, 20.36], [9.899, 1.66, 24.62], [2.905, 6.91, 24.62], [5.648, 8.484, 18.609], [7.006, 5.214, 15.771], [6.442, 6.685, 19.404], [1.772, 6.481, 14.739], [6.403, 9.35, 24.568], [8.154, 1.342, 22.794], [4.654, 6.588, 22.801], [2.946, 0.066, 20.938], [9.901, 0.224, 23.093], [4.74, 4.043, 20.539], [6.402, 6.907, 24.619], [9.903, 6.91, 24.618], [4.66, 9.313, 22.607], [4.651, 4.061, 22.611], [2.903, 0.224, 23.092], [2.791, 5.21, 21.013], [1.052, 1.975, 19.097], [1.152, 1.336, 22.809], [4.766, 9.325, 20.416], [4.655, 8.058, 24.192], [3.132, 2.852, 20.201], [2.904, 9.351, 24.561], [8.153, 2.808, 24.188], [6.25, 10.312, 17.606], [9.714, 2.523, 20.662], [8.153, 4.066, 22.606], [6.408, 1.657, 24.617], [8.153, 8.058, 24.193], [9.902, 4.101, 24.564], [6.406, 0.221, 23.092], [4.672, 5.606, 19.161], [0.764, 7.352, 19.561], [1.008, 3.602, 20.471], [7.956, 9.4, 20.545], [1.698, 4.118, 16.301], [1.153, 2.809, 24.197], [4.814, 0.38, 18.927], [2.904, 5.471, 23.097], [9.898, 9.351, 24.565], [8.332, 7.937, 19.049], [9.985, 1.457, 16.743], [2.901, 6.503, 17.319], [6.769, 0.41, 13.754], [8.527, 2.885, 18.524], [8.051, 9.45, 16.655], [2.71, 5.481, 15.888], [8.426, 0.829, 15.488], [1.637, 2.074, 14.658], [8.718, 6.126, 15.433], [5.766, 5.433, 14.041], [4.22, 1.076, 14.285], [7.609, 3.523, 16.835], [6.415, 7.973, 20.918], [9.552, 4.655, 16.571], [1.292, 8.182, 13.832], [9.909, 5.958, 18.792], [4.242, 4.777, 15.411], [9.952, 0.738, 13.916], [1.147, 4.871, 18.917], [6.87, 1.508, 16.684], [10.062, 4.609, 11.188], [4.877, 9.374, 13.116], [6.265, 2.916, 20.156], [2.71, 0.888, 15.3]]}, "structure_after_r2SCAN": {"cell_angstrom": [10.5, 10.5, 30.0], "elements": "O O O O O O O O O O Si O O Si O Si O Si Si Si O O Si O Si Si O O O O O O O O O Si Si Si Si O O O O Si Si Si Si O O O O O O Si O Si Si Si O Si Si O O O Si O O O O O O O O O Hf O O Hf O O O O Hf Hf O Hf Hf O O O O O O O Hf Hf Hf O O O Hf O O O O Hf O O O O O Hf Hf O O O O Hf O O O Hf Hf O O Hf Hf O O O Hf O Hf O O Hf Hf O Hf O Hf O O O O O O O Mo Sc O Sc Sc O Sc O O Sc Sc O O O O O O O Mo", "tags": "11111101011001100110110011000111111010000000110010101101010001010100000021221212222211112112111112211221111222121222221121212211222221111121221111111111111111111111111", "positions_angstrom": [[1.976, 4.549, 12.164], [2.546, 8.103, 12.314], [10.276, 10.227, 11.372], [1.678, 0.513, 10.014], [9.72, 7.672, 13.46], [4.403, 6.993, 13.888], [4.453, 9.65, 7.141], [8.294, 1.211, 11.813], [8.537, 1.467, 6.693], [8.707, 6.939, 11.08], [3.48, 4.299, 11.507], [7.376, 3.233, 5.38], [0.946, 4.693, 7.382], [7.178, 0.05, 12.128], [6.023, 0.136, 10.996], [6.876, 3.673, 9.303], [5.668, 2.308, 6.905], [5.129, 10.4, 14.097], [1.848, 2.032, 10.543], [7.638, 4.477, 6.421], [7.544, 4.669, 10.37], [6.967, 2.121, 9.706], [7.037, 1.801, 6.165], [3.736, 7.984, 9.2], [9.821, 0.983, 12.31], [0.173, 10.336, 9.807], [4.227, 7.091, 6.794], [0.634, 2.072, 6.973], [2.06, 8.692, 7.275], [9.326, 7.282, 16.607], [4.738, 4.413, 12.452], [3.624, 5.406, 10.262], [4.962, 9.943, 15.599], [0.523, 2.266, 11.743], [10.302, 4.113, 13.709], [10.15, 5.696, 7.405], [8.382, 7.585, 12.539], [1.544, 3.213, 7.711], [5.978, 0.838, 9.552], [6.539, 0.26, 5.788], [0.088, 8.867, 9.107], [5.784, 6.479, 8.77], [7.687, 3.846, 7.919], [4.573, 2.698, 8.031], [4.125, 7.912, 12.605], [4.546, 6.73, 9.892], [0.469, 8.68, 7.525], [9.09, 5.178, 6.28], [5.005, 7.334, 11.323], [5.279, 3.87, 8.945], [7.781, 9.067, 12.223], [10.352, 9.984, 6.749], [3.206, 2.666, 11.123], [8.785, 8.623, 17.373], [9.738, 0.863, 8.88], [0.465, 4.018, 12.29], [5.798, 6.813, 7.163], [8.94, 5.519, 10.377], [4.536, 1.378, 8.987], [9.944, 0.983, 7.279], [3.575, 8.362, 7.611], [7.431, 6.593, 13.392], [6.461, 5.6, 6.334], [2.932, 1.427, 16.691], [6.073, 9.755, 7.004], [9.864, 9.588, 18.054], [9.519, 5.755, 8.899], [6.605, 8.215, 6.852], [3.15, 3.108, 7.37], [6.627, 10.364, 8.42], [1.504, 2.949, 9.299], [10.481, 7.232, 7.008], [4.378, 1.269, 22.466], [2.857, 7.971, 20.024], [0.876, 7.99, 23.856], [0.873, 9.244, 22.273], [8.346, 2.824, 14.994], [6.125, 5.406, 22.756], [1.802, 9.899, 18.328], [0.878, 6.519, 22.468], [6.124, 4.031, 24.226], [7.872, 9.246, 22.273], [9.626, 5.408, 22.756], [4.378, 2.739, 23.858], [7.556, 0.15, 18.702], [2.343, 6.301, 19.059], [9.431, 1.168, 18.68], [9.564, 5.061, 20.407], [7.875, 6.522, 22.466], [7.582, 5.225, 18.468], [1.911, 9.805, 14.792], [0.879, 3.993, 22.276], [6.212, 5.263, 20.669], [6.088, -0.077, 20.728], [10.265, 3.087, 15.538], [0.956, 9.112, 19.866], [2.659, 1.088, 18.813], [2.628, 1.591, 24.284], [2.625, 4.032, 24.234], [9.639, 10.176, 20.505], [7.817, 3.753, 20.065], [9.621, 1.593, 24.283], [2.628, 6.843, 24.284], [5.402, 8.471, 18.295], [6.915, 5.24, 15.538], [6.172, 6.622, 19.053], [1.615, 6.449, 14.43], [6.125, 9.283, 24.231], [7.876, 1.274, 22.458], [4.376, 6.521, 22.464], [2.662, -0.002, 20.611], [9.623, 0.156, 22.757], [4.479, 4.0, 20.207], [6.124, 6.84, 24.283], [9.626, 6.842, 24.282], [4.382, 9.246, 22.271], [4.373, 3.994, 22.275], [2.625, 0.157, 22.756], [2.516, 5.163, 20.676], [0.805, 1.977, 18.795], [0.875, 1.269, 22.473], [4.483, 9.262, 20.103], [4.377, 7.99, 23.856], [2.877, 2.795, 19.933], [2.626, 9.284, 24.225], [7.876, 2.74, 23.852], [5.987, 10.342, 17.372], [9.473, 2.47, 20.419], [7.876, 3.998, 22.27], [6.13, 1.59, 24.281], [7.875, 7.991, 23.857], [9.624, 4.034, 24.227], [6.128, 0.154, 22.755], [4.399, 5.565, 18.826], [0.494, 7.292, 19.183], [0.762, 3.57, 20.161], [7.67, 9.317, 20.22], [1.592, 4.158, 16.045], [0.876, 2.742, 23.86], [4.536, 0.348, 18.655], [2.627, 5.404, 22.761], [9.621, 9.284, 24.228], [8.037, 7.865, 18.693], [9.809, 1.404, 16.564], [2.708, 6.562, 17.0], [6.634, 0.425, 13.649], [8.337, 2.823, 18.273], [7.772, 9.44, 16.363], [2.605, 5.504, 15.596], [8.235, 0.848, 15.35], [1.474, 2.073, 14.474], [8.668, 6.057, 15.131], [5.644, 5.49, 13.928], [4.054, 1.161, 13.928], [7.387, 3.558, 16.665], [6.135, 7.892, 20.586], [9.424, 4.66, 16.463], [1.163, 8.201, 13.66], [9.653, 5.863, 18.41], [4.151, 4.739, 15.247], [9.828, 0.719, 13.848], [0.919, 4.814, 18.582], [6.636, 1.542, 16.449], [10.044, 4.64, 11.151], [4.766, 9.367, 12.939], [5.992, 2.885, 19.761], [2.613, 0.914, 15.057]]}, "run_times": ["melt and quench of 2 cells with the learned potential PET-MAD, 64 runs (167 atoms): 2,486 to 5,265 s each on 4 vCPUs (AMD EPYC, Intel Xeon).", "r²SCAN relaxation, 127 runs (167 atoms): 100 to 968 s each on 16 vCPUs (AMD EPYC, Intel Xeon).", "HSE06 single point, 4 runs (167 atoms): 435 to 449 s each on 16 vCPUs (AMD EPYC)."]}